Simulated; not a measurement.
{"formula": "Bi2S6O21", "space_group": "P-1", "property": "point defect", "of": {"defect": "Pb on Bi's site", "site": ["Bi", "2i", 0.0821, 0.0927, 0.2639]}, "method": {"name": "DD-RSH-CAM supercell at one k-point, with the atoms relaxed from where r²SCAN left them after a search in PBEsol, and corrected for its size, with r²SCAN's changes of energy in a larger supercell of 232 atoms", "program": "VASP 6.6.1, with our DFT code for the band gap and the permittivities, and pydefect 0.10.1 for the correction", "known_error": "Four deep acceptors' levels were 0.4 to 1.2 eV deeper than measured; those tests had no larger supercell and no relaxation in the hybrid."}, "notes": ["Only the nearest neighbours are listed, so longer bonds may be left out. An element's sites are numbered in the order in which the structure lists them.", "The remaining notes are on the crystal's structure and ground state.", "With spin–orbit coupling a gap in r²SCAN is usually too narrow, so it needn't be nearer the real one than the gap without."], "caution": "Some of these results are doubtful; see the notes after them.", "values": {"host_band_gap_eV": 8.4, "stable_charges": [1, 0, -1], "further_charges_may_be_stable": true, "transition_levels": [{"charges": "+1/0", "above_valence_band_eV": 2.18, "below_conduction_band_eV": 6.22}, {"charges": "0/-1", "above_valence_band_eV": 2.21, "below_conduction_band_eV": 6.19}], "capture_of_a_carrier": {"charge_before": 0, "captures": "electron", "zero_phonon_line_eV": 6.19, "relaxation_energy_eV": 1.94, "mean_phonon_energy_meV": 104, "huang_rhys_factor": null, "classical_barrier_to_nonradiative_capture_eV": 2.33, "emission_peak_if_radiative_eV": 4.25, "emission_width_at_300_K_eV": 1.08}}, "structure": {"cell": {"a": 6.623, "b": 10.239, "c": 11.66, "alpha": 90.78, "beta": 96.42, "gamma": 94.46}, "sites": [["Bi", "2i", 0.0821, 0.0927, 0.2639], ["Bi", "2i", 0.3326, 0.4138, 0.7196], ["S", "2i", 0.0812, 0.8112, 0.4512], ["S", "2i", 0.1413, 0.445, 0.2375], ["S", "2i", 0.172, 0.1672, 0.9297], ["S", "2i", 0.2023, 0.6686, 0.9063], ["S", "2i", 0.4268, 0.0694, 0.7733], ["S", "2i", 0.4586, 0.7022, 0.5398], ["O", "2i", 0.0028, 0.9106, 0.1304], ["O", "2i", 0.0054, 0.5087, 0.6904], ["O", "2i", 0.0236, 0.422, 0.1108], ["O", "2i", 0.0314, 0.8035, 0.569], ["O", "2i", 0.0747, 0.2476, 0.6344], ["O", "2i", 0.16, 0.9409, 0.42], ["O", "2i", 0.1761, 0.7761, 0.8259], ["O", "2i", 0.1834, 0.1666, 0.0529], ["O", "2i", 0.206, 0.2969, 0.8826], ["O", "2i", 0.2148, 0.3203, 0.2734], ["O", "2i", 0.2256, 0.703, 0.0254], ["O", "2i", 0.2433, 0.0081, 0.707], ["O", "2i", 0.2609, 0.7162, 0.442], ["O", "2i", 0.306, 0.5423, 0.2217], ["O", "2i", 0.3455, 0.5789, 0.8708], ["O", "2i", 0.3702, 0.0881, 0.9049], ["O", "2i", 0.3736, 0.6258, 0.6294], ["O", "2i", 0.4087, 0.0141, 0.2096], ["O", "2i", 0.4178, 0.3733, 0.5282], ["O", "2i", 0.4577, 0.1683, 0.426], ["O", "2i", 0.4846, 0.1992, 0.7338]], "relaxed_in": "r²SCAN", "starting_structure": "a calculated one from the Materials Project"}, "ground_state": {"method": "r²SCAN", "program": "our DFT code", "energy_above_hull_meV_per_atom": 0, "magnetic_order": "none"}, "notes_on_the_results": {"notes": ["Charges from +1 to −1 were calculated, in a supercell of 116 atoms whose images lie 11.8 Å apart. There, at one mean-value k-point, away from Γ, VASP relaxed 67 defect structures with PBEsol, and then, with r²SCAN, the best at each charge that the defect held. A relaxation stops, often at its first step in the second functional, once it is predicted to gain under 4 meV more in the first or 8 meV in the second, and that gain is counted. One that runs out of steps may have up to 50 meV left. The size correction (after Kumagai and Oba) uses a static permittivity of 9.9 to 17.2 by axis. Each of two sites of Bi had its own search through the charges. The numbers here are for the site Bi1, on which the defect costs least in r²SCAN, to within 0.05 eV, at a charge of 0.", "VASP then relaxed the perfect cell and four of the defect's structures in DD-RSH-CAM, on the same lattice. The perfect cell's atoms moved by up to 0.17 Å, which gained 4.97 eV, and the defect's structures were given the same moves beforehand. The valence-band top is the perfect cell's highest level, moved by r²SCAN's step from its k-point to the true top. The gap of 8.40 eV is DD-RSH-CAM's by our DFT code on r²SCAN's structure, plus the 0.22 eV by which relaxing widened it at the cell's k-point. These values leave out spin–orbit coupling, which narrows the ground state's gap by 1.14 eV. DD-RSH-CAM's share of exact exchange falls from 100% at short range to 34% at long range, which is the inverse of the crystal's electronic permittivity, and is half way between at 0.4 Å.", "With r²SCAN, VASP also relaxed the states that are stable or nearly so in a larger supercell, of 232 atoms whose images lie 15.4 Å apart, and corrected them likewise. That changed their energies by −0.02 eV at 0 and −0.02 eV at −1. DD-RSH-CAM wasn't run in that cell, and its energies at those charges are given the same changes.", "As the Fermi level rises through the gap, the defect's charge goes from +1 to 0, then −1. (+1/0) lies 2.18 eV above the valence-band top and 6.22 eV below the conduction-band bottom. (0/−1) lies 2.21 eV above the valence-band top and 6.19 eV below the conduction-band bottom.", "Counting from the valence-band top, the study from r²SCAN's energies, in HSE06's gap of 6.0 eV, has (0/−1) at 1.81 eV. That puts (0/−1) 4.14 eV below HSE06's conduction-band bottom. That study's energy at a charge of 0 isn't plain r²SCAN's, whose self-interaction tends to spread a carrier. The trapped hole's energy is taken from its orbital, as calculated in the same structure without that carrier.", "At a charge of −1, it has 9 O at 2.55 to 3.07 Å, where Bi had 9 O at 2.33 to 3.14 Å. At a charge of 0, with one unpaired electron and 74% of the atoms' spin on one O, it has 9 O at 2.48 to 2.92 Å, where Bi had 8 O at 2.33 to 2.83 Å. At a charge of +1, it has 7 O at 2.11 to 2.69 Å, where Bi had 8 O at 2.33 to 2.83 Å (of which 1 O is now 3.17 Å away), and lies 0.4 Å off the site, and 3 O atoms have moved 0.7 Å towards the defect's site.", "The defect's own relaxation in DD-RSH-CAM gained 1.16 eV at +1, 0.18 eV at 0 and 0.08 eV at −1. With self-interaction taken out, the study in r²SCAN traps a hole 1.81 eV from the valence-band top, at a charge of 0. Methods can differ by half an eV or more on such a carrier, even on one structure.", "At a charge of 0 the defect can capture an electron from the conduction-band bottom, which frees 6.19 eV. The atoms then move, by 4.9 amu^½ Å in mass-weighted distance, and give 1.94 eV to phonons, so the emission peaks at 4.25 eV. Of that relaxation, 0.38 eV is the correction for the cell's size, mostly for the ions' polarisation beyond it. The motion and its forces are only those within the cell. By the forces that set off that motion, the phonons' mean energy is 104 meV, and so the Huang–Rhys factor is 19. That makes the band 1.06 eV wide at half its height in the cold, and 1.08 eV at 300 K. The two states' parabolas cross 2.3 eV up, which is the classical barrier to capture without light. Any error in DD-RSH-CAM's gap passes into these energies. Stiff modes rule the phonons' mean energy, and far softer ones the atoms' motion, so that Huang–Rhys factor can't be trusted. This hybrid's light wasn't checked against measurement.", "At a charge of +1 at least one starting structure didn't settle, or rearranged the whole cell, and is left out. Spin–orbit coupling is left out, and could move a level in the 6p shell of Pb by half an eV or more, though hardly one in its 6s shell.", "The levels on the other site are only for information, and are from r²SCAN's energies in the first supercell, counted from HSE06's valence-band top. On Bi2 it costs 0.11 eV more in mid-gap, and has (0/−1) at 1.63 eV.", "No starting structure put a second hole into the first one's distortion, so a state with two may lie lower than any here, which would deepen its level or add one.", "The charge 0 is stable by only 0.01 eV, which is within this method's error, so it may not be stable at all. In our tests on nine oxides of Zn, Cd or main-group metals, DD-RSH-CAM's gap was always wider than the measured one, by 0.7 eV on average. So this gap may be too wide, and levels may lie nearer one edge or both than is given.", "The remaining notes are on the crystal's structure and ground state.", "The ground state's band edges weren't searched for again with spin–orbit coupling, so its gap with that may be too wide.", "Without spin–orbit coupling, a wide gap in r²SCAN of an oxide of Bi is typically within about 10% of the measured edge of absorption."]}, "run_times": {"this_property": ["Our DFT code, r²SCAN DFPT permittivity and Born charges with their ground state (58 atoms, 16 k-points, further k-points of its own for the field's response): 54 s on 16 vCPUs (AMD EPYC).", "Our DFT code, RPA@r²SCAN dielectric matrix at one q-point with its ground state (58 atoms, 2 k-points, 3,267 empty bands, 100 eV screening cutoff): 5.4 min on 16 vCPUs (AMD EPYC).", "Our DFT code, DD-RSH-CAM single point (58 atoms, 8 k-points): 5.7 min on 32 vCPUs (AMD EPYC).", "Our DFT code, DD-RSH-CAM's screened stand-in single point with band energies (58 atoms, 8 k-points, bands at 4 k-points): 8.1 min on 32 vCPUs (AMD EPYC).", "Our DFT code, r²SCAN single point, 2 runs (58 atoms): 15 s (16 k-points) and 37 s (60 k-points) on 16 vCPUs (AMD EPYC).", "Our DFT code, HSE06 single point with band energies (58 atoms, 8 k-points, bands at 4 k-points): 5.1 min on 32 vCPUs (AMD EPYC).", "Our DFT code, r²SCAN single point with band energies (58 atoms, 30 k-points, bands at 4 k-points): 27 s on 16 vCPUs (AMD EPYC).", "Our DFT code, r²SCAN DFPT Γ-point phonons, permittivity and Born charges with their ground state (58 atoms, 16 k-points, further k-points of its own for the field's response): 5.3 min on 16 vCPUs (AMD EPYC).", "pydefect, finite-size charge corrections, 86 runs: 2 to 9 s each on 4 vCPUs, summing to 4.5 min.", "Its runs, timed or not, include those on the perfect crystal, and the semilocal search for the defect's structures."]}}